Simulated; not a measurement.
{"formula": "TaON", "space_group": "C2/m", "property": "lattice thermal conductivity", "of": {"temperature_K": 600}, "method": {"name": "the phonons' Boltzmann equation with three-phonon, four-phonon and isotope scattering, and wave-like tunnelling between branches, on forces from r²SCAN", "program": "The DFT code, phono3py 4.13 and FourPhonon 1.3, with our own scripts for the force constants", "known_error": "In our test of r²SCAN near 300 K on 7 crystals with such strongly damped phonons, it was typically a factor of 1.4 from the measured value, and mostly too low."}, "notes": ["The conductivity is a mean over directions, for the perfect lattice as it is at 0 K, whether or not that survives to this temperature.", "The force constants were fitted to the forces in 118 randomly displaced supercells, with Born charges found by perturbation theory with r²SCAN.", "The strongest bonds set the cubic forces' share, which says little of a loosely held atom.", "The carriers' medians are weighted by the heat that each mode carries, and that of the free path needn't be the product of the other two. These medians follow whichever modes still carry the heat, so more scattering can raise them.", "Branches are counted from the lowest at each wavevector.", "The phonons' mesh has 910 wavevectors, and a listed mode's share of the heat is that of all its equivalent wavevectors together. The modes nearest Γ also stand for the longer waves that the mesh misses, so their shares, and those of the lowest frequencies, depend on the mesh.", "Tunnelling between branches is in the conductivity, and is left out of the shares of the heat and of the medians. Tunnelling isn't calculated again for any figure in grains, with one isotope or without four-phonon scattering.", "The grains' walls are taken to scatter every phonon.", "Wavevectors q are in the reciprocal axes of the conventional cell.", "The values leave out spin–orbit coupling.", "The remaining notes are on the crystal's structure and ground state.", "A real form can lie above another if it is made at high pressure or temperature. DFT can also misrank two forms, as r²SCAN puts rutile above anatase, and hcp Co above bcc.", "The gap in r²SCAN is typically 20 to 30% too narrow, by our tests."], "caution": "Some of these results are doubtful; see the notes after them.", "values": {"conductivity_W_per_m_K": 4.4, "conductivity_by_axis_W_per_m_K": {"a": 3.6, "b": 6.0, "c": 3.5}, "isotopically_pure_conductivity_W_per_m_K": 4.4, "conductivity_in_100_nm_grains_W_per_m_K": 3.3, "lattice_thermal_diffusivity_mm2_per_s": 1.6, "isochoric_heat_capacity_MJ_per_m3_K": 2.81, "heat_carriers": {"median_free_path_nm": 18, "median_speed_km_per_s": 2.8, "median_lifetime_ps": 5.2, "percent_of_heat_capacity_that_carries_half_the_heat": 0.98}, "frequency_below_which_heat_is_carried_cm-1": {"50%": 60, "90%": 313}, "percent_of_heat_by_frequency_cm-1": {"0 to 100": 65, "100 to 200": 20, "200 to 300": 5, "300 to 400": 3, "400 to 500": 2, "500 to 600": 1, "over 600": 5}, "percent_of_heat_by_branch": {"1": 30, "2": 23, "3": 9, "4": 3, "5": 5, "6": 5, "7 to 36": 25}, "modes_that_carry_the_most_heat": [{"branch": 1, "at": "q = (0, 1/13, 0)", "equivalent_wavevectors": 2, "frequency_cm-1": 17, "speed_km_per_s": 2.6, "lifetime_ps": 140, "percent_of_heat": 2.8}, {"branch": 2, "at": "q = (0, 1/13, 0)", "equivalent_wavevectors": 2, "frequency_cm-1": 19, "speed_km_per_s": 2.9, "lifetime_ps": 100, "percent_of_heat": 2.5}, {"branch": 1, "at": "q = (1/5, 1/13, 0)", "equivalent_wavevectors": 4, "frequency_cm-1": 25, "speed_km_per_s": 3.3, "lifetime_ps": 48, "percent_of_heat": 2.4}, {"branch": 1, "at": "q = (1/5, 0, 0)", "equivalent_wavevectors": 2, "frequency_cm-1": 13, "speed_km_per_s": 2.4, "lifetime_ps": 200, "percent_of_heat": 2.4}, {"branch": 2, "at": "q = (0, 0, 1/7)", "equivalent_wavevectors": 2, "frequency_cm-1": 20, "speed_km_per_s": 2.5, "lifetime_ps": 100, "percent_of_heat": 2.0}, {"branch": 1, "at": "q = (1/5, 0, −1/7)", "equivalent_wavevectors": 2, "frequency_cm-1": 22, "speed_km_per_s": 2.7, "lifetime_ps": 86, "percent_of_heat": 1.9}, {"branch": 2, "at": "q = (1/5, 0, 0)", "equivalent_wavevectors": 2, "frequency_cm-1": 17, "speed_km_per_s": 3.9, "lifetime_ps": 57, "percent_of_heat": 1.8}, {"branch": 1, "at": "q = (0, 1/13, 1/7)", "equivalent_wavevectors": 4, "frequency_cm-1": 26, "speed_km_per_s": 2.6, "lifetime_ps": 56, "percent_of_heat": 1.8}], "heat_capacity_weighted_anharmonic_linewidth_percent_of_frequency": 4.6, "cubic_forces_at_classical_thermal_displacements_percent_of_harmonic": 18, "four_phonon_percent_of_heat_carrying_phonons_scattering": 12, "tunnelling_percent_of_conductivity": 15}, "structure": {"cell": {"a": 13.063, "b": 3.857, "c": 6.722, "beta": 107.68}, "sites": [["Ta", "4i", 0.1023, 0, 0.2078], ["Ta", "4i", 0.1885, 0, 0.8049], ["O", "4i", 0.1403, 0, 0.5065], ["O", "4i", 0.3649, 0, 0.7892], ["N", "4i", 0.0543, 0, 0.863], ["N", "4i", 0.2586, 0, 0.1476]], "relaxed_in": "r²SCAN", "starting_structure": "a measured one from the Crystallography Open Database"}, "ground_state": {"method": "r²SCAN", "program": "dft", "energy_above_hull_meV_per_atom": 42, "magnetic_order": "none"}, "notes_on_the_results": {"notes": ["The conductivity would be 13% higher without four-phonon scattering, and unchanged in the relaxation-time approximation.", "Our own correction for the longest sound waves, which phono3py's mesh samples poorly, gives 11% of the conductivity.", "At 600 K its phonons are strongly damped. Heat then also shifts their frequencies, which is left out, and can change the value by a third or more.", "A separate calculation of its harmonic spectrum, by frozen waves, found no imaginary mode at its own wavevectors.", "The remaining notes are on the crystal's structure and ground state.", "The crystal lies 42 meV per atom above another structure of this formula, a measured one (COD 1525454) in space group P2_1/c."]}, "run_times": {"this_property": ["Drawing of randomly displaced supercells: 2 s on 4 vCPUs (AMD EPYC).", "r²SCAN single point, 94 runs: from 12 s (48 atoms, 4 k-points) to 27 s (48 atoms, 2×2×2 k-mesh) on 4 vCPUs (AMD EPYC), summing to 30 min.", "r²SCAN single point, 28 runs: from 6 s to 13 s (both of those: 60 atoms, 2×2×2 k-mesh) on 16 vCPUs (AMD EPYC), summing to 4.8 min.", "r²SCAN DFPT permittivity and Born charges with their ground state (12 atoms, 96 k-points, further k-points of its own for the field's response): 14 s on 16 vCPUs (AMD EPYC).", "phono3py and FourPhonon, phonon Boltzmann transport with three-phonon scattering and randomly sampled four-phonon processes, after a fit of force constants to given forces (12 atoms, 910 three-phonon q-points): 6.8 min on 16 vCPUs (AMD EPYC).", "Together these used 5.2 vCPU-hours."]}}